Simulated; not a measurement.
{"formula": "Zr(SO4)2", "space_group": "Pnma", "property": "surface energy and band edges", "of": {"face": "(0 1 1)", "termination": "O, with half a plane of O at 0.62 Å, O at 0.86 Å, S at 1.09 Å and O at 1.70 Å beneath it as cut"}, "method": {"name": "r²SCAN on a slab", "program": "dft"}, "notes": ["The cut isn't flat, but goes round some atoms.", "The cut breaks 7.6 Zr–O (2.07 to 2.17 Å) bonds per nm², for the two new faces together.", "The slab is bare and stoichiometric. A learned potential (PET-OMat) chose its cut and starting positions, from which r²SCAN relaxed it, with its middle held.", "The remaining notes are on the crystal's structure and ground state.", "The gap in r²SCAN is typically 20 to 30% too narrow, by our tests."], "caution": "Some of these results are doubtful; see the notes after them.", "structure": {"cell": {"a": 8.628, "b": 5.472, "c": 10.974}, "sites": [["Zr", "4c", 0.2448, 0.25, 0.1038], ["S", "4c", 0.1469, 0.25, 0.4075], ["S", "4c", 0.4989, 0.25, 0.6553], ["O", "4c", 0.0693, 0.25, 0.9675], ["O", "4c", 0.1081, 0.25, 0.747], ["O", "4c", 0.2613, 0.25, 0.3081], ["O", "4c", 0.4879, 0.25, 0.1428], ["O", "8d", 0.1052, 0.5334, 0.1622], ["O", "8d", 0.1672, 0.0297, 0.4825]], "relaxed_in": "r²SCAN", "starting_structure": "a calculated one from the Materials Project", "slab": {"atoms": 220, "thickness_A": 24.5, "surface_cell": {"a": 8.63, "b": 12.26, "gamma": 90.0}}}, "values": {"surface_energy_J_per_m2": null, "ionisation_energy_eV": null, "electron_affinity_eV": null}, "ground_state": {"method": "r²SCAN", "program": "dft", "energy_above_hull_meV_per_atom": 0, "magnetic_order": "none"}, "notes_on_the_results": {"notes": ["More than 3.5 Å below the face, neighbouring atoms move 0.7 Å against each other as the slab relaxes, so it may no longer be a piece of this crystal. So its figures are unreliable, and none is given as a value."], "on_the_method": {"known_error": "None applies, since it gives no value."}}, "run_times": {"this_property": ["The learned potential PET-OMat, first guess at the structure, which DFT may not use (44 atoms): 15 s on 4 vCPUs (AMD EPYC).", "The learned potential PET-OMat, screening and relaxations of candidate slabs, 5 runs: from 9 s (at most 128 atoms) to 20 min (at most 200 atoms, 8 faces) on 16 vCPUs (Intel Xeon), summing to 35 min.", "r²SCAN relaxation in a fixed cell, 6 runs (cell with vacuum): from 25 s (44 atoms, 6 k-points, 7 steps) to 3.4 min (220 atoms, 4 k-points, 10 steps) on 16 vCPUs (AMD EPYC), summing to 7.3 min.", "r²SCAN single point, 4 runs (44 atoms): from 23 s (24 k-points) to 47 s (12 k-points, cell with vacuum) on 4 vCPUs (AMD EPYC), summing to 2.2 min.", "r²SCAN single point, 7 runs: from 14 s (44 atoms, 36 k-points) to 1.8 min (220 atoms, 6 k-points, cell with vacuum) on 16 vCPUs (AMD EPYC), summing to 4.9 min.", "r²SCAN single point with band energies, 3 runs (cell with vacuum): from 93 s (88 atoms, 12 k-points, bands at 22 k-points) to 4.0 min (220 atoms, 6 k-points, bands at 14 k-points) on 16 vCPUs (AMD EPYC), summing to 7.4 min.", "r²SCAN single point with band energies, 2 runs (44 atoms, bands at 1 k-point): 18 s (16 k-points) and 22 s (18 k-points) on 4 vCPUs (AMD EPYC).", "HSE06 single point with band energies (44 atoms, 18 k-points, bands at 2 k-points): 52 s on 16 vCPUs (AMD EPYC).", "HSE06 single point, 2 runs (6 k-points, cell with vacuum): 60 s (44 atoms) and 2.1 min (88 atoms) on 16 vCPUs (AMD EPYC).", "Together these used 16 vCPU-hours.", "These runs were for 3 cuts of its faces together."]}}